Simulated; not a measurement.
{"formula": "Tl3Re2OBr10", "space_group": "I4/mmm", "property": "refractive index and optical absorption", "method": {"name": "r²SCAN+rVV10 by independent particles, moved to HSE06's gap, without excitons, local fields, phonons or spin–orbit coupling", "program": "dft", "known_error": "We have no test on magnets, and in our tests on 54 other crystals with direct gaps over 1.2 eV, it missed the refractive index measured below the gap by 3% on average."}, "notes": ["Spin–orbit coupling, which is left out, may change the gap and this spectrum.", "The onsets share the error of HSE06's gap. In our one test on a magnet of a 4d or 5d metal HSE06's gap was about 2 eV wider than the measured one, and in 44 magnetic insulators of 3d metals it missed by 0.7 eV on average.", "The remaining notes are on the crystal's structure and ground state.", "Without a U, the gap in r²SCAN+rVV10 of a compound with moments on an open d shell can be several times too narrow.", "The magnetic orders were compared without spin–orbit coupling, which is strong on Re, and can change which is lowest.", "r²SCAN+rVV10 can choose the wrong magnetic order, or give one to a crystal that really has none."], "caution": "Some of these results are doubtful; see the notes after them.", "structure": {"cell": {"a": 7.331, "c": 17.737}, "sites": [["Tl", "2a", 0, 0, 0], ["Tl", "4d", 0, 0.5, 0.25], ["Re", "4e", 0, 0, 0.3963], ["O", "2b", 0, 0, 0.5], ["Br", "4e", 0, 0, 0.253], ["Br", "16m", 0.2412, 0.2412, 0.3886]], "relaxed_in": "r²SCAN+rVV10", "starting_structure": "a calculated one, made by putting other elements into a structure from the Materials Project or the Crystallography Open Database and relaxing it with the learned potential PET-OMat"}, "values": {"refractive_index_at_long_wavelengths": 2.43, "electronic_permittivity": 5.9, "refractive_index_at_589_nm": 2.84, "refractive_index_at_589_nm_by_polarisation": {"across c": 2.67, "along c": 3.14}, "birefringence_at_long_wavelengths": 0.269, "birefringence_at_589_nm": 0.605, "abbe_number": null, "onset_of_direct_absorption_at_1_per_μm_eV": 1.47, "onset_above_band_gap_eV": 0.46, "onset_of_direct_absorption_at_10_per_μm_eV": 1.51, "direct_absorption_at_589_nm_per_μm": 0.99, "efficiency_of_an_ideal_solar_cell_0.5_μm_thick_by_direct_absorption_percent": 17.2}, "ground_state": {"method": "r²SCAN+rVV10", "program": "dft", "energy_above_hull_meV_per_atom": 49, "magnetic_order": "antiferromagnetic"}, "notes_on_the_results": {"notes": ["Every transition is moved up by 0.85 eV, which makes the least direct gap 1.12 eV, as in HSE06. The band gap in HSE06 is 1.00 eV, and without phonons nothing is absorbed between the two.", "The transition across r²SCAN+rVV10's least direct gap is forbidden or nearly so: its Kane energy 2|p|²/m is under 0.01 eV. The first transition at that point whose mean Kane energy is 1 eV or more lies 1.32 eV higher.", "Direct absorption that is under 1 per μm, but can still matter in a thick piece, begins at the least direct gap of 1.12 eV.", "The polarisations' onsets lie close together: their spread, from where one reaches 1 per μm to where all do, is 0.03 eV.", "Up to 8 eV, the mean ε₂, smoothed by 0.1 eV, has peaks of 1.7 at 1.5 eV, 4.9 at 2.8 eV, 3.9 at 3.7 eV and 6.6 at 6.9 eV.", "Light of 589 nm lies above the direct gap, so the index there is the real part of a complex one, which we haven't tested and which can change fast with the wavelength. The mean index doesn't rise from 656 nm to 486, where it is 2.61 and 2.47, so it has no Abbe number.", "Sunlight (AM1.5G) offers 48.0 mA/cm² above the band gap of 1.00 eV, of which a film 500 nm thick on a mirror, with no reflection at its front, absorbs 26.8 by direct transitions. With only the radiative loss of a perfect absorber with that gap, a film's efficiency would be 17.2%. That is as uncertain as the absorption near the edge.", "The shift exceeds the gap that it corrects, so the strength of the absorption near the edge is uncertain. Where that absorption is strong, the index is uncertain too, even at long wavelengths. In a magnet one shift for all transitions is crude, and those within an ion's own shell, which colour many such crystals, are missing. Its magnetic order, with its orbitals, has less symmetry than the given structure, and so adds to any difference between polarisations. Domains, or warmth, would average that part out. With Tl, spin–orbit coupling could lower the edge by anything from almost nothing to about 1.2 eV, and no value from this spectrum is corrected for that. If p, d or f levels of Tl and Re form a band edge, spin–orbit coupling mixes them, which can brighten a weak or forbidden transition, though not one that parity forbids.", "The order of its spins splits polarisations that the given structure makes alike, so the spread of the onsets is unsure, and the birefringence may owe something to that order.", "The remaining notes are on the crystal's structure and ground state.", "A distortion to a lower symmetry shifts atoms by up to 0.05 Å, which is averaged out in the structure that is given.", "The ground state's band edges weren't searched for again with spin–orbit coupling, so its gap with that may be too wide."]}, "run_times": {"this_property": ["HSE06 single point with band energies (32 atoms, 8 k-points, bands at 3 k-points, spin-polarised): 48 s on 32 vCPUs (AMD EPYC).", "r²SCAN+rVV10 single point with independent-particle optics (32 atoms, 64 k-points, 332 bands, k·p interpolation between the k-points, spin-polarised): 6.2 min on 16 vCPUs (Intel Xeon).", "r²SCAN+rVV10 single point with independent-particle optics (32 atoms, 64 k-points, 1 k-point for the optics, 61 empty bands, spin-polarised): 3.4 min on 16 vCPUs (Intel Xeon).", "Together these used 3.0 vCPU-hours."]}}